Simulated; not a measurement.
{"formula": "Ni2IrPt", "space_group": "P4/mmm", "property": "plasma frequency and Fermi velocity", "method": {"name": "r²SCAN", "program": "The DFT code and BoltzTraP2 26.3.1", "known_error": "In our tests on 28 metals, its plasma frequencies missed the measured ones by 13% in the median and were mostly too high, most of all in the magnets Fe and FeSn, at 1.7 and 2.6 times the measured."}, "notes": ["BoltzTraP2 interpolated the bands from 1183 irreducible k-points. The sums over the Fermi surface are at 300 K, without spin–orbit coupling. The plasma frequency is Drude's, unscreened. All electrons are taken to have one mean free path λ, which isn't calculated. Correlations that make electrons heavier are left out.", "These are the figures of the magnetic order that is given, and can change much with that order.", "The remaining notes are on the crystal's structure and ground state.", "r²SCAN can give a metal moments that are too large, or that the real one lacks, and can choose the wrong order."], "values": {"plasma_frequency_eV": 4.25, "rms_fermi_velocity_1e5_m_per_s": 3.46, "resistivity_times_mean_free_path_1e-16_ohm_m2": 10.4, "lowest_plasma_frequency_eV": 2.68, "highest_plasma_frequency_eV": 4.85, "resistivity_times_mean_free_path_along_best_axis_1e-16_ohm_m2": 8.07, "resistivity_times_mean_free_path_along_worst_axis_1e-16_ohm_m2": 23.8}, "structure": {"cell": {"a": 2.681, "c": 7.116}, "sites": [["Ni", "2g", 0, 0, 0.2437], ["Ir", "1c", 0.5, 0.5, 0], ["Pt", "1d", 0.5, 0.5, 0.5]], "relaxed_in": "r²SCAN", "starting_structure": "a calculated one from the Alexandria database"}, "ground_state": {"method": "r²SCAN", "program": "dft", "energy_above_hull_meV_per_atom": 36, "magnetic_order": "antiferromagnetic"}, "notes_on_the_results": {"notes": ["The plasma frequency is 4.85 eV in the ab plane and 2.68 along c, with a root mean square of 4.25. On their own k-mesh, these sums have 0.74 states per eV and atom at the Fermi level.", "The resistivity times λ is 8.07 × 10⁻¹⁶ Ω m² in the ab plane and 23.8 along c, with a harmonic mean of 10.4."]}, "run_times": {"this_property": ["r²SCAN single point with band energies, 9 runs (8 atoms, 2,028 k-points, spin-polarised): from 21 s (bands at 395 k-points) to 38 s (bands at 320 k-points) on 16 vCPUs (AMD EPYC), summing to 4.3 min.", "BoltzTraP2, band interpolation and Boltzmann transport, 4 runs (8 atoms): from 6 s (20 bands, 450 irreducible k-points) to 19 s (22 bands, 1,183 irreducible k-points) on 4 vCPUs (AMD EPYC), summing to 41 s.", "Together these used 71 vCPU-minutes."]}}